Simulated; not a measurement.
{"formula": "PbS", "space_group": "Fm-3m", "property": "refractive index and optical absorption", "method": {"name": "r²SCAN+rVV10 by independent particles, moved to HSE06's gap, without excitons, local fields, phonons or spin–orbit coupling", "program": "dft", "known_error": "In our test on PbTe, whose gap spin–orbit coupling nearly closes, this method falsely made it a solar cell of 28% efficiency."}, "notes": ["If p, d or f levels of Pb form a band edge, spin–orbit coupling mixes them, which can brighten a weak or forbidden transition, though not one that parity forbids.", "The onsets share the error of HSE06's gap. In our tests on 56 compounds of Tl, Pb or Bi, HSE06 without spin–orbit coupling missed the measured gap by 0.5 eV on average, and was usually too wide.", "The remaining notes are on the crystal's structure and ground state.", "The ground state's two gaps alone don't show whether spin–orbit coupling has inverted the bands.", "Without spin–orbit coupling, the gap in r²SCAN+rVV10 of a compound of Pb, Bi or Po can be far wider than the real one, as it is in PbTe and Bi₂Te₃.", "With spin–orbit coupling a gap in r²SCAN+rVV10 is usually too narrow, unless the bands are inverted, so it needn't be nearer the real one than the gap without."], "caution": "Some of these results are doubtful; see the notes after them.", "structure": {"cell": {"a": 5.941}, "sites": [["Pb", "4a", 0, 0, 0], ["S", "4b", 0.5, 0.5, 0.5]], "relaxed_in": "r²SCAN+rVV10", "starting_structure": "a measured one from the Crystallography Open Database"}, "values": {"refractive_index_at_long_wavelengths": 3.71, "electronic_permittivity": 13.7, "refractive_index_at_589_nm": 4.49, "abbe_number": null, "onset_of_direct_absorption_at_1_per_μm_eV": 0.94, "onset_above_band_gap_eV": 0.13, "onset_of_direct_absorption_at_10_per_μm_eV": 1.99, "direct_absorption_at_589_nm_per_μm": 12, "efficiency_of_an_ideal_solar_cell_0.5_μm_thick_by_direct_absorption_percent": 23.3}, "measured": ["The measured electronic permittivity is 17.2 (quoted by Zhang et al., Physical Review B, 2009).", "Measured: electronic permittivity 17.9 (298 K).", "Measured: electronic permittivity 17.2 (NaCl type, 300 K).", "Measured: electronic permittivity 17.2 (cubic).", "Measured: refractive index 4.1 (bulk).", "Measured: refractive index 3.91 (average index).", "Measured: refractive index 4.3 (galena, at 589 nm)."], "ground_state": {"method": "r²SCAN+rVV10", "program": "dft", "energy_above_hull_meV_per_atom": 0, "magnetic_order": "none"}, "notes_on_the_results": {"notes": ["Spin–orbit coupling takes much of HSE06's gap, so this spectrum, which lacks it, may be far from the real one.", "Every transition is moved up by 0.22 eV, which makes the least direct gap 0.80 eV, as in HSE06. That is also its band gap.", "The transition across r²SCAN+rVV10's least direct gap, at L, is weak: its Kane energy 2|p|²/m is 0.91 eV, as a mean over polarisations. The first transition at that point whose mean Kane energy is 1 eV or more lies 1.58 eV higher.", "Up to 8 eV, the mean ε₂, smoothed, has a peak of 32 at 3.6 eV.", "Light of 589 nm lies above the direct gap, so the index there is the real part of a complex one, which we haven't tested and which can change fast with the wavelength. The index rises by 0.4001 from 656 to 486 nm, for an Abbe number of 8.7, which doesn't count, since the crystal absorbs at or near those wavelengths.", "Sunlight (AM1.5G) offers 54.2 mA/cm² above the band gap of 0.80 eV, of which a film 500 nm thick on a mirror, with no reflection at its front, absorbs 48.8. With only the radiative loss of a perfect absorber with that gap, a film's efficiency would be 23.3%.", "Spin–orbit coupling, which is left out, narrows the least direct gap by 0.50 eV, and may move the onsets by as much. A solar cell's efficiency could be far from this one.", "Spin–orbit coupling may invert these bands, which would make this spectrum's edge false."]}, "run_times": {"this_property": ["HSE06 single point with band energies (2 atoms, 7×7×7 k-mesh, bands at 1 k-point): 7 s on 16 vCPUs (Intel Xeon).", "r²SCAN+rVV10 single point with independent-particle optics, 2 runs (2 atoms, 9×9×9 k-mesh): 4 s (1 k-point for the optics, 4 empty bands) and 6 s (11 empty bands) on 4 vCPUs (Intel Xeon).", "Together these used 2.5 vCPU-minutes."]}}